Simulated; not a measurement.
{"formula": "AgOF2", "space_group": "C2", "property": "band gap", "method": {"name": "HSE06, without phonons or spin–orbit coupling", "program": "dft", "known_error": "We have no test on such magnets, and in our tests on 44 magnetic insulators of 3d metals HSE06 missed the measured gap by 0.7 eV on average."}, "notes": ["Whether the gap is direct is judged in the zone of the magnetic cell, which is twice as large as the crystal's primitive cell and folds its bands.", "The remaining notes are on the crystal's structure and ground state.", "r²SCAN+rVV10 can choose the wrong magnetic order, or give one to a crystal that really has none."], "structure": {"cell": {"a": 11.912, "b": 3.811, "c": 5.795, "beta": 93.15}, "sites": [["Ag", "4c", 0.2489, 0, 0.2465], ["O", "4c", 0.0012, 0.3937, 0.3962], ["F", "4c", 0.1693, 0.5892, 0.0597], ["F", "4c", 0.1748, 0.9049, 0.5604]], "relaxed_in": "r²SCAN+rVV10", "starting_structure": "a calculated one from the Alexandria database"}, "values": {"band_gap_eV": 2.51, "gap_type": "direct", "least_direct_gap_eV": 2.51, "sizes_of_the_largest_moments_within_atomic_spheres_μB": {"Ag": 0.61, "O": 0.56, "F": 0.18}}, "ground_state": {"method": "r²SCAN+rVV10", "program": "dft", "energy_above_hull_meV_per_atom": 79, "band_gap_eV": 0.87, "magnetic_order": "antiferromagnetic"}, "notes_on_the_results": {"notes": ["The remaining notes are on the crystal's structure and ground state.", "The crystal's relaxation began in space group P1 with 8 atoms in the primitive cell, and ended within 0.03 Å of the higher symmetry of space group C2."]}, "run_times": {"this_property": ["HSE06 single point with band energies (16 atoms, 36 k-points, bands at 5 k-points, spin-polarised): 86 s on 16 vCPUs (AMD EPYC)."]}}